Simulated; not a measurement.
{"formula": "YNbO4", "space_group": "I4_1/a", "property": "point defect", "of": {"defect": "Cl on O's site"}, "method": {"name": "r²SCAN supercell at one k-point, searched from several starting structures in PBEsol, relaxed in VASP, given its energies by single points in our DFT code, corrected for its size, and set against HSE06's band edges", "program": "VASP 6.6.1 for the supercells' structures, with our DFT code for their energies, our DFT code for the band edges and the permittivity, and pydefect 0.10.1 for the correction", "known_error": "Twenty donors' levels were 0.15 eV from measured ones on average, but the seven deeper than 0.1 eV were 0.4 off and the worst 1.4; formation energies were 0.5 eV off for Schottky and Frenkel pairs, nearly all in halides, and a like calculation of neutral oxygen vacancies was 0.8 eV off. All those tests but the oxygen vacancies' had VASP's energies for the supercells, and not our DFT code's. The cells weren't relaxed again in our DFT code, which would usually change the energies only slightly. A capture's relaxation and emission peak are more sensitive to that."}, "notes": ["Charges from +1 to −1 were calculated, in a supercell of 60 atoms whose images lie 9.9 Å apart. There, at one mean-value k-point, away from Γ, VASP relaxed eight defect structures with PBEsol, and then, with r²SCAN, the best at each charge that the defect held. A relaxation stops, often at its first step in the second functional, once it is predicted to gain under 4 meV more in the first or 8 meV in the second, and that gain is counted. One that runs out of steps may have up to 50 meV left. The size correction (after Kumagai and Oba) uses a static permittivity of 14 to 21 by axis.", "Only the nearest neighbours are listed, so longer bonds may be left out. In such a compound of Nb, HSE06's gap may be too wide as well as too narrow, and the levels' depths err with it. The edges' error also passes into the formation energies of charged states, and of those with a shallow or localised carrier.", "The remaining notes are on the crystal's structure and ground state.", "A measured crystal that otherwise matches it is reported with a distortion to a lower symmetry, which the calculated one lacks.", "In a wide-gap oxide of Ti, V, Nb, Ta, Mo or W, the gap in r²SCAN is typically 0 to 15% below the measured edge of absorption, by our tests."], "caution": "Some of these results are doubtful; see the notes after them.", "values": {"host_band_gap_eV": 5.46, "stable_charges": [1, 0, -1], "transition_levels": [{"charges": "+1/0", "above_valence_band_eV": 3.99, "below_conduction_band_eV": 1.47, "kind": "electron localised at the defect"}, {"charges": "0/-1", "above_valence_band_eV": null, "below_conduction_band_eV": null}], "formation_energy_with_fermi_level_at_valence_band_top_eV": {"+1": -1.72, "0": 2.27, "-1": 6.93}, "formation_energy_with_fermi_level_in_mid_gap_eV": 1.01, "growth_for_these_energies": {"favours_the_defect": "most", "chemical_potentials_from_elements_at_0_K_eV": {"Cl": -1.94, "O": -3.83}, "in_equilibrium_with": ["solid YCl₃ from the Materials Project", "solid YNb₃O₆ from our own calculations"]}, "unpaired_electrons": {"+1": 0, "0": 1, "-1": 0}, "capture_of_a_carrier": {"charge_before": 0, "captures": "hole", "zero_phonon_line_eV": 3.99, "relaxation_energy_eV": 0.83, "mean_phonon_energy_meV": 77, "huang_rhys_factor": 10.8, "classical_barrier_to_nonradiative_capture_eV": 2.98, "emission_peak_if_radiative_eV": 3.15, "emission_width_at_300_K_eV": 0.63}}, "structure": {"origin_choice": 2, "cell": {"a": 5.198, "c": 10.983}, "sites": [["Y", "4a", 0, 0.25, 0.125], ["Nb", "4b", 0, 0.25, 0.625], ["O", "16f", 0.1774, 0, 0.2853]], "relaxed_in": "r²SCAN", "starting_structure": "a calculated one from the Materials Project"}, "ground_state": {"method": "r²SCAN", "program": "our DFT code", "energy_above_hull_meV_per_atom": 0, "magnetic_order": "none"}, "notes_on_the_results": {"notes": ["Aligned by the mean electrostatic potential, HSE06's valence-band top lies 0.71 eV below r²SCAN's, and its conduction-band bottom 0.44 eV above r²SCAN's, whose gap is 4.31 eV with the supercell's settings. Unless it is said below, a deep level stays put while those edges move, so its depth changes by that edge's shift.", "The formation energies and levels are from single points in our DFT code with r²SCAN, at the same k-point, on the structures that VASP relaxed: the perfect cell's and the defect's at charges of +1, 0 and −1, and also as the trapped electron distorts it. The elements' energies are our DFT code's too, as the chemical potentials are. The structures, the spins, the orbitals that decide which states count and the relaxation that follows a capture are VASP's. So are r²SCAN's own gap and band edges above, and the energy by which the perfect crystal traps a carrier, which therefore compares only roughly with the energies here.", "At the level (+1/0) the electron is localised on a single Nb (one with 1 Cl and 4 O neighbours). Its energy is taken from the orbital that it fills, in the distorted cell with that orbital empty, since r²SCAN would spread it out, and moves with the conduction-band bottom from r²SCAN to HSE06. The level (0/−1) isn't settled, since if the localised electron comes out too deep, it comes out too near the conduction band. The crossing (+1/−1) doesn't depend on that, and lies 4.32 eV above the valence-band top.", "At a charge of +1, it has 2 Nb at 2.42 to 2.87 Å, 2 Y at 2.62 Å and 6 O at 2.74 to 2.89 Å, where O had 2 Nb at 1.87 to 2.76 Å, 2 Y at 2.34 to 2.37 Å and 6 O at 2.71 to 2.82 Å. At a charge of −1, it has 2 Nb at 2.50 to 2.85 Å, 2 Y at 2.64 to 2.70 Å and 8 O at 2.76 to 3.05 Å, where O had 2 Nb at 1.87 to 2.76 Å, 2 Y at 2.34 to 2.37 Å and 8 O at 2.71 to 2.99 Å, and lies 0.3 Å off the site, and one Nb atom has moved 0.9 Å away from the defect's site. At a charge of 0 the defect has the localised electron. 76% of its orbital is on one Nb, with 8% on one O nearby. The Nb's 4 bonds to O, of 1.84 to 2.01 Å, lengthen by between 0.03 and 0.12 Å, and its bond to Cl, of 2.42 Å, shortens by 0.05 Å.", "At a charge of 0 the defect can capture a hole from the valence-band top, which frees 3.99 eV. The atoms then move, by 1.9 amu^½ Å in mass-weighted distance, and give 0.83 eV to phonons, so the emission peaks at 3.15 eV. Of that relaxation, 0.35 eV is the correction for the cell's size, mostly for the ions' polarisation beyond it. The motion and its forces are only those within the cell. By the forces that set off that motion, the phonons' mean energy is 77 meV, and so the Huang–Rhys factor is 11. That makes the band 0.60 eV wide at half its height in the cold, and 0.63 eV at 300 K. The two states' parabolas cross 3.0 eV up, which is the classical barrier to capture without light. Any error in HSE06's gap passes into these energies. Stiff modes rule the phonons' mean energy, so the Huang–Rhys factor is a lower bound. The hole is taken from its band's edge, though by this method it first traps itself in this crystal, by 0.40 eV, which would lower the zero-phonon line by as much. In our tests in GaN, this method's emission peaks were 0.15 to 0.9 eV too low.", "By this method an electron also traps itself in the perfect crystal, by 0.70 eV, so no more than the rest of its depth binds it to the defect.", "These numbers aren't settled, and are only for information. Counted from the valence-band top, the runs put the level (0/−1) at 4.65 eV.", "Cl₂ and O₂ are taken as no richer than at 1000 K and 1 bar, and all else is at 0 K. With the Fermi level less than 1.72 eV above the valence-band top its energy is below zero, so it would form until it had pushed the Fermi level back.", "Another form of this crystal is 3 meV per atom lower, so this one may be unstable to a distortion that this supercell can't hold."]}, "run_times": {"this_property": ["Our DFT code, r²SCAN single point, 6 runs: from 5 s (12 atoms, 75 k-points) to 93 s (60 atoms, 1 k-point, spin-polarised) on 4 vCPUs, summing to 4.2 min.", "Our DFT code, HSE06 single point with band energies (12 atoms, 32 k-points, bands at 3 k-points): 29 s on 16 vCPUs (AMD EPYC).", "Our DFT code, r²SCAN single point with band energies, 2 runs (12 atoms, 128 k-points): 8 s (bands at 4 k-points) and 14 s (bands at 15 k-points) on 4 vCPUs.", "Our DFT code, r²SCAN DFPT Γ-point phonons, permittivity and Born charges with their ground state (12 atoms, 75 k-points, further k-points of its own for the field's response): 14 s on 16 vCPUs (AMD EPYC).", "pydefect, finite-size charge corrections, 12 runs: 2 to 3 s each on 4 vCPUs, summing to 27 s.", "Its runs, timed or not, include those on the perfect crystal, and any on an element, but not those behind its hull of competing phases."]}}